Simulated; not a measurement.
{"formula": "Fe3PdAs4", "space_group": "Pm", "property": "electric field gradients and quadrupole couplings", "method": {"name": "r²SCAN", "program": "dft", "known_error": "In our tests on 74 crystals, none a known magnet or with a U, 83 quadrupole couplings lay typically 10% from the measured ones, but small ones can be far off, and in four salts with nearly degenerate d orbitals Fe's Mössbauer splittings were mostly 1.6 to 3 times too large."}, "notes": ["The gradients are for atoms at rest. Vzz is the tensor's principal value of largest size. A coupling is the size of eQVzz/h, for the isotope's tabulated quadrupole moment Q (Stone, IAEA, INDC(NDS)-0833, 2021). A site's number counts its element's sites in the structure's order.", "The gradients are those of the magnetic state, whose order, uneven filling of the orbitals or slight distortion can give a site a gradient or an asymmetry that the structure's symmetry forbids. Where it makes a site's atoms differ, the largest is given. An NQR line leaves out the hyperfine field of that order, which would split it.", "The remaining notes are on the crystal's structure and ground state.", "r²SCAN puts the magnetic metals Cr, Fe and Co too low in energy beside many of their compounds, so one that has been made can seem unstable, most of all where that element is among its competing phases.", "r²SCAN can give a metal moments that are too large, or that the real one lacks, and can choose the wrong order."], "caution": "Some of these results are doubtful; see the notes after them.", "structure": {"cell": {"a": 5.619, "b": 3.44, "c": 6.204, "beta": 90.07}, "sites": [["Fe", "1a", 0, 0, 0], ["Fe", "1a", 0.4985, 0, 0.9095], ["Fe", "1b", 0.5086, 0.5, 0.5023], ["Pd", "1b", 0.0109, 0.5, 0.4126], ["As", "1a", 0.3161, 0, 0.2773], ["As", "1a", 0.7848, 0, 0.6392], ["As", "1b", 0.2181, 0.5, 0.7903], ["As", "1b", 0.7075, 0.5, 0.1236]], "relaxed_in": "r²SCAN", "starting_structure": "a guess, made by putting other elements into another crystal's structure, and relaxing or resizing it with learned potentials"}, "values": {"sites": {"Fe1": {"Vzz_1e21_V_per_m2": -1.94, "asymmetry": 0.08}, "Fe2": {"Vzz_1e21_V_per_m2": -3.04, "asymmetry": 0.64}, "Fe3": {"Vzz_1e21_V_per_m2": -2.32, "asymmetry": 0.41}, "Pd": {"Vzz_1e21_V_per_m2": null}, "As1": {"Vzz_1e21_V_per_m2": -12.1, "asymmetry": 0.3, "Vzz_axis": "at 45° to its shortest bond (to Fe)", "isotope": "75As", "quadrupole_coupling_size_MHz": 90.8, "highest_NQR_line_MHz": 46.1}, "As2": {"Vzz_1e21_V_per_m2": -4.25, "asymmetry": 0.99, "isotope": "75As", "quadrupole_coupling_size_MHz": 32.0, "highest_NQR_line_MHz": 18.4}, "As3": {"Vzz_1e21_V_per_m2": 8.15, "asymmetry": 0.73, "Vzz_axis": "at 83° to its shortest bond (to Fe)", "isotope": "75As", "quadrupole_coupling_size_MHz": 61.3, "highest_NQR_line_MHz": 33.3}, "As4": {"Vzz_1e21_V_per_m2": 4.81, "asymmetry": 0.29, "Vzz_axis": "at 81° to its shortest bond (to Pd)", "isotope": "75As", "quadrupole_coupling_size_MHz": 36.1, "highest_NQR_line_MHz": 18.3}}}, "ground_state": {"method": "r²SCAN", "program": "dft", "energy_above_hull_meV_per_atom": 59, "magnetic_order": "ferrimagnetic"}, "notes_on_the_results": {"notes": ["In 10²¹ V/m², Vzz comes out as +2.53 (asymmetry 0.73) at Pd. That isn't given as a value, since it's what is left of large parts that cancel, on which our codes have disagreed.", "By Löwdin's projections, As1's p orbital along the axis of Vzz holds 1.32 electrons, and the two across it 1.15 each on average; As3's p orbital along the axis of Vzz holds 1.18 electrons, and the two across it 1.28 each on average; As4's p orbital along the axis of Vzz holds 1.19 electrons, and the two across it 1.25 each on average. These counts move charge from anions to cations, so they compare only between sites with like neighbours, and to about 0.03 electron. In our tests an imbalance of under 0.2 electron followed the gradient poorly.", "At Fe1, Fe2 and Fe3, a coarser mesh of k-points may change the gradient by up to a quarter, or by 0.04 × 10²¹ V/m² where it is small.", "Where the asymmetry is near 1, Vzz's sign and axis say little."]}, "run_times": {"this_property": ["r²SCAN single point with electric field gradients, 2 runs (8 atoms, spin-polarised): 2.5 min (1,456 k-points) and 6.6 min (3,300 k-points) on 16 vCPUs (AMD EPYC).", "r²SCAN single point (8 atoms, 672 k-points, spin-polarised): 1.9 min on 16 vCPUs (AMD EPYC).", "Together these used 3.0 vCPU-hours."]}}